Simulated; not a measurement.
{"formula": "BaRh2AsP", "space_group": "Cmcm", "property": "plasma frequency and Fermi velocity", "method": {"name": "r²SCAN", "program": "The DFT code and BoltzTraP2 26.3.1", "known_error": "In our tests on 28 metals, its plasma frequencies missed the measured ones by 13% in the median and were mostly too high, most of all in the magnets Fe and FeSn, at 1.7 and 2.6 times the measured."}, "notes": ["BoltzTraP2 interpolated the bands from 440 irreducible k-points. The sums over the Fermi surface are at 300 K, without spin–orbit coupling. The plasma frequency is Drude's, unscreened. All electrons are taken to have one mean free path λ, which isn't calculated. Correlations that make electrons heavier are left out."], "values": {"plasma_frequency_eV": 2.92, "rms_fermi_velocity_1e5_m_per_s": 4.06, "resistivity_times_mean_free_path_1e-16_ohm_m2": 25.5, "lowest_plasma_frequency_eV": 2.61, "highest_plasma_frequency_eV": 3.21, "resistivity_times_mean_free_path_along_best_axis_1e-16_ohm_m2": 21.1, "resistivity_times_mean_free_path_along_worst_axis_1e-16_ohm_m2": 29.1}, "structure": {"cell": {"a": 5.658, "b": 12.959, "c": 5.641}, "sites": [["Ba", "4c", 0, 0.2454, 0.25], ["Rh", "8e", 0.2498, 0, 0], ["As", "4c", 0, 0.6132, 0.25], ["P", "4c", 0, 0.9096, 0.25]], "relaxed_in": "r²SCAN", "starting_structure": "a calculated one from the Alexandria database"}, "ground_state": {"method": "r²SCAN", "program": "dft", "energy_above_hull_meV_per_atom": 1, "magnetic_order": "none"}, "notes_on_the_results": {"notes": ["The plasma frequency is 3.21 eV along a, 2.92 along b and 2.61 along c, with a root mean square of 2.92. On their own k-mesh, these sums have 0.41 states per eV and atom at the Fermi level.", "The resistivity times λ is 21.1 × 10⁻¹⁶ Ω m² along a, 27.8 along b and 29.1 along c, with a harmonic mean of 25.5."]}, "run_times": {"this_property": ["r²SCAN single point with band energies, 5 runs (10 atoms, 200 k-points): from 11 s (bands at 80 k-points) to 21 s (bands at 320 k-points) on 16 vCPUs, summing to 76 s.", "BoltzTraP2, band interpolation and Boltzmann transport, 3 runs (10 atoms, 6 bands): from 4 s (80 irreducible k-points) to 4 s (440 irreducible k-points) on 4 vCPUs (AMD EPYC), summing to 12 s.", "Together these used 21 vCPU-minutes."]}}